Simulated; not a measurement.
{"material": "Sr2Au6Ga3", "space_group": "R-3c (167)", "method": "Plane-wave PAW DFT in our DFT code, on a perfect, fully ordered crystal, which may really be disordered, or stable only at another pressure or temperature. The main method, r²SCAN, relaxed it at 0 K within its space group, and searched its primitive cell for a lower electronic or magnetic state. Its Fermi surface is in r²SCAN, PBEsol, LAK (the meta-GGA of Lebeda, Aschebrock and Kümmel), HSE06 and r²SCAN with spin–orbit coupling, all from that structure and any moments, with no further search. Spin–orbit coupling is left out unless it's named. The interpolated bands were cut into sheets at a row of energies, for a thermal mean at 295 K, and Chambers's formula was summed over the electrons' semiclassical orbits on them, without magnetic breakdown. Except in any section on phonons, the scattering isn't calculated. Every state is assumed to have either the same mean free path λ or the same relaxation time, whose size then cancels from the weak-field Hall coefficient. In r²SCAN, PBEsol, LAK, HSE06 and r²SCAN with spin–orbit coupling the sheets are the program's coarser ones, since the run with the usual ones failed. The Hall tensors for assumed scattering in r²SCAN, PBEsol, LAK, HSE06 and r²SCAN with spin–orbit coupling, at 295 K, and any bands' parts of them, come instead from further runs, in which our own code summed the weak-field limit of Chambers's formula over the sheets' triangles, with no orbits. Those sheets were cut at the usual accuracy, though in PBEsol, LAK, HSE06 and r²SCAN with spin–orbit coupling without the program's optional refinement.", "definitions": "The Hall tensor R is that of E = (R B) × J, and is negative for electrons. Its mean is a third of its trace. The Hall density is 1/|eR|, from that mean, and counts the carriers only for a single round pocket. ρλ is the resistivity times an equal path, and its mean is that of the mean conductivity. The Hall mobility is the size of the mean R over the mean resistivity, so in an anisotropic metal it mixes directions. It's left out where the anisotropy is extreme, or puts it above the mobility for every choice of axes. The ballistic conductance is per area of the named plane. x lies along a, y in the plane of a and b, and z at right angles to both.", "tests": "Our tests, as shares of a Hall tensor's largest component (or of 0.5e-10 m³/C, if that is more), for assumed scattering: in the main method, finer meshes and sheets moved about 4,000 metals' tensors at 0 K by a median 0.3%, about one in 100 by over 10%, and the worst by 56%. Our own sum over the triangles stands in for the orbits where the usual sheets failed, where ρλ differs over tenfold between directions, or where the tensors at 0 and 295 K lie very far apart. In PBEsol, VASP with BoltzTraP2 repeated 131 cells of up to 8 atoms within a median 2.5% for equal paths and 5% for equal times, though a tenth were over about 20% off, and the worst 73%. The finer settings moved the mean transverse magnetoresistance at 100 T nm by a median 0.3% of itself and up to 20%, where it's over 0.001%. HSE06's k-mesh is twice as coarse as the others', and neither it nor the phonons' meshes were tested.", "lab_check": "Our Hall coefficients missed their lab check, which was fixed beforehand for equal paths. In 15 nonmagnetic compounds at room temperature, two of them silicides and none an aluminide, the main method's differed from the measured ones by a median 59%, with one sign wrong, and 5 of 14 elements' signs were wrong too. For equal times the compounds' differed by 57%, with no sign wrong. With the phonons' own scattering they differed by 39%, with no sign wrong, in the 14 that gave a value. Most of the measurements are of films or were read off figures, and three doubtful ones were left out. Other studies of three of our worst misses, which we looked for only afterwards, differ from those used by up to tenfold and lie nearer to ours, so these figures may overstate our errors up to twofold.", "doubts": ["Some of these results are doubtful; see the notes after them."], "with_the_phonons'_scattering": "Its phonons weren't calculated, so its stability is unchecked too.", "Hall_coefficient_at_295_K_for_assumed_scattering_1e-10_m3_C": {"r²SCAN": {"equal_mean_free_paths": {"field along a": -8.98, "field along c": -3.56, "mean": -7.18}, "equal_relaxation_times": {"field along a": -11.6, "field along c": -4.2, "mean": -9.16}}, "PBEsol": {"equal_mean_free_paths": {"field along a": -7.08, "field along c": -3.17, "mean": -5.77}, "equal_relaxation_times": {"field along a": -10.3, "field along c": -3.59, "mean": -8.03}}, "LAK": {"equal_mean_free_paths": {"field along a": -11.4, "field along c": -4.01, "mean": -8.93}, "equal_relaxation_times": {"field along a": -13.5, "field along c": -4.45, "mean": -10.5}}, "HSE06": {"equal_mean_free_paths": {"field along a": -11.2, "field along c": -5.93, "mean": -9.43}, "equal_relaxation_times": {"field along a": -13.3, "field along c": -6.06, "mean": -10.9}}, "r²SCAN with spin–orbit coupling": {"equal_mean_free_paths": {"field along a": -12.3, "field along c": -2.08, "mean": -8.92}, "equal_relaxation_times": {"field along a": -13.9, "field along c": -3.36, "mean": -10.4}}}, "its_mean_for_equal_paths": {"sign": "All 5 methods with a value have it negative, though they share that assumption.", "range_across_methods_1e-10_m3_C": 3.66, "as_percent_of_their_mean_size": 45.0}, "from_that_mean": {"r²SCAN": {"sign": "as of electrons", "Hall_density_1e22_per_cm3": 0.87, "Hall_density_per_atom": 0.18, "Hall_mobility_for_each_nm_of_path_cm2_V_s": 2.69}, "PBEsol": {"sign": "as of electrons", "Hall_density_1e22_per_cm3": 1.08, "Hall_density_per_atom": 0.224, "Hall_mobility_for_each_nm_of_path_cm2_V_s": 2.31}, "LAK": {"sign": "as of electrons", "Hall_density_1e22_per_cm3": 0.699, "Hall_density_per_atom": 0.145, "Hall_mobility_for_each_nm_of_path_cm2_V_s": 3.09}, "HSE06": {"sign": "as of electrons", "Hall_density_1e22_per_cm3": 0.662, "Hall_density_per_atom": 0.137, "Hall_mobility_for_each_nm_of_path_cm2_V_s": 3.39}, "r²SCAN with spin–orbit coupling": {"sign": "as of electrons", "Hall_density_1e22_per_cm3": 0.7, "Hall_density_per_atom": 0.145, "Hall_mobility_for_each_nm_of_path_cm2_V_s": 3.03}}, "by_band_in_r²SCAN_for_equal_paths": {"about": "The bands near the Fermi level, upwards in energy, but for those with next to no part. Two that a screw axis sticks together on a face of the zone count as one.", "bands": [{"percent_of_the_conductivity": 0.2, "part_of_the_mean_Hall_coefficient_1e-10_m3_C": 0.258}, {"percent_of_the_conductivity": 47.0, "part_of_the_mean_Hall_coefficient_1e-10_m3_C": 8.56}, {"percent_of_the_conductivity": 52.8, "part_of_the_mean_Hall_coefficient_1e-10_m3_C": -15.9}, {"percent_of_the_conductivity": 0.1, "part_of_the_mean_Hall_coefficient_1e-10_m3_C": -0.067}]}, "magnetoresistance": {"about": "The rise of the resistivity in a field, in % and to no finer than 0.001, for equal paths. It depends only on the field times the path. A mean is over fields and currents along x, y and z. These values have no lab check.", "transverse_mean": {"r²SCAN": {"100 T nm": 5.0, "1000 T nm": 98.0}, "PBEsol": {"100 T nm": 5.4, "1000 T nm": 110.0}, "LAK": {"100 T nm": 4.3, "1000 T nm": 82.0}, "HSE06": {"100 T nm": 4.8, "1000 T nm": 95.0}, "r²SCAN with spin–orbit coupling": {"100 T nm": 4.0, "1000 T nm": 98.0}}, "longitudinal_mean": {"r²SCAN": {"100 T nm": 2.8, "1000 T nm": 37.0}, "PBEsol": {"100 T nm": 3.0, "1000 T nm": 41.0}, "LAK": {"100 T nm": 2.3, "1000 T nm": 31.0}, "HSE06": {"100 T nm": 2.6, "1000 T nm": 34.0}, "r²SCAN with spin–orbit coupling": {"100 T nm": 2.1, "1000 T nm": 34.0}}, "in_r²SCAN_at_100_T_nm": {"field along x": {"current along x": 2.9, "current along y": 5.1, "current along z": 5.3}, "field along y": {"current along x": 5.2, "current along y": 2.8, "current along z": 5.4}, "field along z": {"current along x": 4.6, "current along y": 4.6, "current along z": 2.7}}}, "Fermi_surface": {"r²SCAN": {"rho_lambda_1e-16_ohm_m2": {"along a": 25.0, "along c": 31.1, "mean": 26.7}, "mean_speed_1e5_m_s": 6.32, "ballistic_conductance_1e15_S_m2": {"(0001)": 0.263, "(10-10)": 0.293, "(11-20)": 0.294, "(10-11)": 0.296}}, "PBEsol": {"rho_lambda_1e-16_ohm_m2": {"along a": 23.6, "along c": 28.3, "mean": 25.0}, "mean_speed_1e5_m_s": 6.07, "ballistic_conductance_1e15_S_m2": {"(0001)": 0.286, "(10-10)": 0.311, "(11-20)": 0.312, "(10-11)": 0.315}}, "LAK": {"rho_lambda_1e-16_ohm_m2": {"along a": 26.5, "along c": 35.2, "mean": 28.9}, "mean_speed_1e5_m_s": 6.34, "ballistic_conductance_1e15_S_m2": {"(0001)": 0.236, "(10-10)": 0.273, "(11-20)": 0.275, "(10-11)": 0.274}}, "HSE06": {"rho_lambda_1e-16_ohm_m2": {"along a": 25.8, "along c": 33.2, "mean": 27.9}, "mean_speed_1e5_m_s": 7.29, "ballistic_conductance_1e15_S_m2": {"(0001)": 0.248, "(10-10)": 0.281, "(11-20)": 0.284, "(10-11)": 0.283}}, "r²SCAN with spin–orbit coupling": {"rho_lambda_1e-16_ohm_m2": {"along a": 27.8, "along c": 33.4, "mean": 29.5}, "mean_speed_1e5_m_s": 5.78, "ballistic_conductance_1e15_S_m2": {"(0001)": 0.241, "(10-10)": 0.262, "(11-20)": 0.264, "(10-11)": 0.267}}}, "at_0_K": {"Hall_coefficient_1e-10_m3_C": {"r²SCAN": {"equal_mean_free_paths": {"field along a": -9.81, "field along c": -5.93, "mean": -8.52}, "equal_relaxation_times": {"field along a": -12.5, "field along c": -5.35, "mean": -10.1}}}, "largest_change_of_a_component_with_finer_meshes_and_sheets_in_r²SCAN": {"equal_mean_free_paths": {"1e-10_m3_C": 0.029, "percent_of_the_largest_component": 0.3}, "equal_relaxation_times": {"1e-10_m3_C": 0.024, "percent_of_the_largest_component": 0.2}}}, "copper_calculated_likewise": {"Hall_coefficient_at_295_K_1e-10_m3_C": {"with_the_phonons'_scattering": {"r²SCAN": -0.399, "PBEsol": -0.389, "RPBE": -0.477}, "equal_mean_free_paths": {"r²SCAN": -0.357, "PBEsol": -0.358, "LAK": -0.35, "HSE06": -0.375}, "equal_relaxation_times": {"r²SCAN": -0.452, "PBEsol": -0.453, "LAK": -0.444, "HSE06": -0.472}}, "transverse_magnetoresistance_at_100_T_nm_percent": {"r²SCAN": 0.027, "PBEsol": 0.027, "LAK": 0.027, "HSE06": 0.028}}, "structure_in_r²SCAN": {"conventional_cell": {"lengths_A": [8.4842, 8.4842, 21.9118], "angles_deg": [90.0, 90.0, 120.0]}, "primitive_vectors_A": [[4.2421, 2.4492, 7.3039], [-4.2421, 2.4492, 7.3039], [0.0, -4.8984, 7.3039]], "fractional_sites": [["Sr", 0.0896, 0.0896, 0.0896], ["Sr", 0.4104, 0.4104, 0.4104], ["Sr", 0.9104, 0.9104, 0.9104], ["Sr", 0.5896, 0.5896, 0.5896], ["Au", 0.3639, 0.7038, 0.9757], ["Au", 0.9757, 0.3639, 0.7038], ["Au", 0.7038, 0.9757, 0.3639], ["Au", 0.5243, 0.7962, 0.1361], ["Au", 0.7962, 0.1361, 0.5243], ["Au", 0.1361, 0.5243, 0.7962], ["Au", 0.6361, 0.2962, 0.0243], ["Au", 0.0243, 0.6361, 0.2962], ["Au", 0.2962, 0.0243, 0.6361], ["Au", 0.4757, 0.2038, 0.8639], ["Au", 0.2038, 0.8639, 0.4757], ["Au", 0.8639, 0.4757, 0.2038], ["Ga", 0.4412, 0.0588, 0.25], ["Ga", 0.25, 0.4412, 0.0588], ["Ga", 0.0588, 0.25, 0.4412], ["Ga", 0.5588, 0.9412, 0.75], ["Ga", 0.75, 0.5588, 0.9412], ["Ga", 0.9412, 0.75, 0.5588]]}, "notes_on_the_results": {"doubts": ["In HSE06 the program warned of a possible lower state, with a gap or unpaired spins, though true metals can get that warning too. None was searched for."]}, "run_times": ["r²SCAN relaxation of the crystal, with a search for lower electronic states, in our DFT code (22 atoms): 948 s on 32 vCPUs (AMD EPYC).", "r²SCAN Fermi sheets at 295 K, with their orbits in a magnetic field, in our DFT code, in which at least one calculation stopped for want of memory: 253 s on 16 vCPUs (AMD EPYC).", "r²SCAN Fermi sheets at 295 K, with their orbits in a magnetic field, in our DFT code (22 atoms): 347 s on 16 vCPUs (AMD EPYC).", "r²SCAN Fermi sheets at 0 K, with their orbits in a magnetic field, in our DFT code, 2 runs (22 atoms): 80 to 136 s each on 16 vCPUs (AMD EPYC).", "PBEsol Fermi sheets at 295 K, with their orbits in a magnetic field, in our DFT code, in which at least one calculation stopped for want of memory: 208 s on 16 vCPUs (AMD EPYC).", "PBEsol Fermi sheets at 295 K, with their orbits in a magnetic field, in our DFT code (22 atoms): 147 s on 16 vCPUs (AMD EPYC).", "LAK Fermi sheets at 295 K, with their orbits in a magnetic field, in our DFT code, in which at least one calculation stopped for want of memory: 213 s on 16 vCPUs (AMD EPYC).", "LAK Fermi sheets at 295 K, with their orbits in a magnetic field, in our DFT code (22 atoms): 201 s on 16 vCPUs (AMD EPYC 9755).", "HSE06 Fermi sheets at 295 K, with their orbits in a magnetic field, in our DFT code, in which at least one calculation stopped for want of memory: 538 s on 16 vCPUs (Intel Xeon).", "HSE06 Fermi sheets at 295 K, with their orbits in a magnetic field, in our DFT code (22 atoms): 265 s on 16 vCPUs (Intel Xeon).", "r²SCAN with spin–orbit coupling Fermi sheets at 295 K, with their orbits in a magnetic field, in our DFT code, in which at least one calculation stopped for want of memory: 640 s on 16 vCPUs (AMD EPYC).", "r²SCAN with spin–orbit coupling Fermi sheets at 295 K, with their orbits in a magnetic field, in our DFT code (22 atoms): 501 s on 16 vCPUs (Intel Xeon).", "r²SCAN Fermi sheets at 295 K, for the sum over their triangles, in our DFT code (22 atoms): 1,459 s on 16 vCPUs (AMD EPYC 9755).", "PBEsol Fermi sheets at 295 K, for the sum over their triangles, in our DFT code, in which at least one calculation stopped for want of memory: 112 s on 16 vCPUs (AMD EPYC).", "PBEsol Fermi sheets at 295 K, for the sum over their triangles, in our DFT code (22 atoms): 183 s on 32 vCPUs (AMD EPYC).", "LAK Fermi sheets at 295 K, for the sum over their triangles, in our DFT code (22 atoms): 442 s on 16 vCPUs (Intel Xeon).", "HSE06 Fermi sheets at 295 K, for the sum over their triangles, in our DFT code (22 atoms): 266 s on 16 vCPUs (Intel Xeon).", "r²SCAN with spin–orbit coupling Fermi sheets at 295 K, for the sum over their triangles, in our DFT code, in which at least one calculation stopped for want of memory: 272 s on 16 vCPUs (AMD EPYC).", "r²SCAN with spin–orbit coupling Fermi sheets at 295 K, for the sum over their triangles, in our DFT code (22 atoms): 408 s on 32 vCPUs (Intel Xeon)."]}